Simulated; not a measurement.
{"film": "amorphous Zr₂Al₂O₇", "guest": "Sb", "charge": "+3", "method": "Plane-wave PAW DFT in our DFT code, at Γ, in fixed periodic cells with one added atom of the guest. Many starts were proposed by a learned potential, and r²SCAN found every structure here, with a cutoff of 330 eV, coarse grids and a held total spin. Energies are single points at those structures, with a free spin and the program's search for lower electronic states, in r²SCAN, r²SCAN+rVV10 and PBEsol at 570 eV, and in HSE06 and DD-PBE0 at 510 eV. (The cutoffs are smooth, and the program's warnings quote their upper ends, 10% higher.) Another method may prefer another site, spin or path than r²SCAN's. DD-PBE0 is PBE0 with 1/ε∞ of exact exchange, here 0.26. A full shell with a wide gap was tested for a magnetic state only in r²SCAN. There is no spin–orbit coupling, and no thermal or zero-point term. A cell's highest filled and lowest empty Kohn–Sham levels are given where they lie at the guest, shifted for its images, which can put them outside the gap.", "cells": "The film is modelled by 6 periodic cells, with no surface, which were chosen from 8 for a low energy and a wide gap. First the learned potential PET-MAD-S 1.6 quenched them from the melt at a median rate of about 60 K/ps, with springs to keep hot anions from pairing. r²SCAN, in an earlier build of our DFT code, then aged each by keeping whichever of over 100 local disturbances lowered it, and r²SCAN+rVV10 relaxed it to zero stress. This record uses 2 of them.", "check_against_measurements": "This film and charge haven't been checked. In the method's main check, which it missed, singly charged ions' barriers in SiO₂ and As₂Se₃ were about a quarter too low. Six looser comparisons were from 56% too low to 31% too high, and four disputed or doubtful measurements were missed by factors of 2 to 9.", "known_errors": "Cells' barriers scatter by a median 21% of their mean. A missed chain leaves a barrier too high, and a missed site too low. Searched twice as hard from another seed, 11 barriers under 2.8 eV moved by a mean of 7% (37% at worst). Higher ones are usually too high: 11 moved by a mean of 12% (39% at worst), mostly downwards. The RPA, at r²SCAN's structures, differed from 113 full shells' barriers by a mean of 4%, and VASP's r²SCAN from 14 barriers by 1%. In cells four times as large, 9 barriers at charge +1 moved by a mean of 1.4%, and 3 other saddles weren't found again. Real films have rarer and deeper traps, and other defects, than a few small cells do.", "film_alone": {"atoms_in_a_cell": {"Al": 20, "O": 70, "Zr": 20}, "density_g_per_cm3": 4.74, "r²SCAN_permittivity_at_Γ_as_a_median_of_three_cells": {"static": 15.85, "optical": 3.91}, "gap_at_Γ_eV": {"r²SCAN": 4.27, "r²SCAN+rVV10": 4.26, "PBEsol": 3.74, "HSE06": 5.4, "DD-PBE0": 6.26}}, "definitions": "A cell's barrier is the highest top on the lowest chain of hops found that takes the guest from its lowest site to a site at least 10 Å away, and counts from the lowest site. The search, in r²SCAN, pulled the guest from the low sites in many directions, ran elastic bands between some of them, converged the saddles that mattered, and relaxed to both sides of each. The other methods were run only at the first site and r²SCAN's one or two highest tops, so they can miss their own highest. It's that atom's own barrier, with no field and no other defect. The charge is the whole cell's, and the barrier has no correction for its images. The film's strain energy is that of its atoms as they stand, with the guest taken away, over the untouched film. Its lasting change compares the last site with the first, each emptied and relaxed. Two of the film's atoms count as bonded up to 0.33 Å over their covalent radii's sum, unless both are Si, Ge, B or P and they share two or more N, O or C neighbours. A bond is listed as broken or made only if their distance also changes by over 0.5 Å, and a metal's contacts with metals, Si or Ge aren't listed.", "this_charge's_mean_energy_over_the_stablest_at_mid-gap_eV": {"r²SCAN": 0.0, "HSE06": 0.0}, "mean_barrier_eV": {"r²SCAN": 5.25, "r²SCAN+rVV10": 5.28, "PBEsol": 4.74, "HSE06": 5.15, "DD-PBE0": 5.18}, "methods_spread_percent_of_r²SCAN's": 10, "methods_agree_on_the_cells'_order": true, "rates": {"about": "log₁₀ of the rate a second of such a move, from each method's mean barrier, with an assumed prefactor of 10¹³ a second, no field, and the film and the charge unchanged. An error of 0.2 eV is 1.5 powers of ten at 400 °C.", "100 °C": {"r²SCAN": -57.9, "r²SCAN+rVV10": -58.3, "PBEsol": -51.0, "HSE06": -56.6, "DD-PBE0": -57.0, "r²SCAN's_slowest_and_fastest_cells": [-71.1, -44.8]}, "400 °C": {"r²SCAN": -26.3, "r²SCAN+rVV10": -26.5, "PBEsol": -22.5, "HSE06": -25.6, "DD-PBE0": -25.8, "r²SCAN's_slowest_and_fastest_cells": [-33.6, -19.0]}}, "by_cell": {"cell 1": {"search": "8 paths that a learned potential proposed, 286 pulls and 22 bands met 210 sites and 52 converged saddles, in 18,057 force calls, of which the last 5,246 gained little or nothing.", "barrier_eV": {"r²SCAN": 4.28, "r²SCAN+rVV10": 4.28, "PBEsol": 3.78, "HSE06": 4.33, "DD-PBE0": 4.38}, "r²SCAN": {"lowest_site": {"film's_bonds_changed": {"broken": {"Al–O": 4, "Zr–O": 13}, "made": {"Al–O": 9, "Zr–O": 11}}, "neighbours_Å": "O 1.95, O 2.00, O 2.08, O 2.53", "cell's_moment_μB": 0, "highest_filled_level": {"over_the_film's_valence_edge_eV": -0.53, "share_on_the_guest": 0.23}, "film's_strain_energy_eV": 6.54}, "highest_top": {"distance_from_the_lowest_site_Å": 8.5, "film's_bonds_changed_since_then": {"broken": {"Al–O": 5, "Zr–O": 7}, "made": {"Al–O": 5, "Zr–O": 8}}, "guest's_Bader_charge_e": 1.89, "cell's_moment_μB": 0, "highest_filled_level": {"over_the_film's_valence_edge_eV": 0.03, "share_on_the_guest": 0.24}, "lowest_empty_level": {"over_the_film's_valence_edge_eV": 1.93, "share_on_the_guest": 0.45}, "film's_strain_energy_eV": 5.41}, "hops": [{"neighbours_at_the_top_Å": "O 2.01, O 2.04, O 2.23, O 2.55", "neighbours_there_Å": "O 2.01, O 2.02, O 2.12, O 2.36", "guest_moves_Å": 0.8, "film's_largest_move_Å": 1.4, "lesser_sites_passed": 4}, {"neighbours_at_the_top_Å": "O 1.98, O 2.05, O 2.15, O 2.56, O 2.60", "neighbours_there_Å": "O 1.92, O 2.02, O 2.11, O 2.51", "guest_moves_Å": 0.7, "film's_largest_move_Å": 2.4, "lesser_sites_passed": 2}, {"neighbours_at_the_top_Å": "O 1.93, O 1.98, O 2.14, O 2.25, Zr 2.87", "neighbours_there_Å": "O 1.96, O 1.98, O 1.99", "guest_moves_Å": 3.9, "film's_largest_move_Å": 2.8, "lesser_sites_passed": 9}, {"neighbours_there_Å": "O 1.94, O 1.98, O 2.03, O 2.23, Zr 2.80", "guest_moves_Å": 2.7, "film's_largest_move_Å": 1.1}, {"neighbours_there_Å": "O 1.98, O 2.00, O 2.05, O 2.40, O 2.62, Zr 3.29", "guest_moves_Å": 3.3, "film's_largest_move_Å": 2.4, "lesser_sites_passed": 3}, {"neighbours_at_the_top_Å": "O 2.00, O 2.02, O 2.37, O 2.46, O 2.47, O 2.64", "neighbours_there_Å": "O 1.96, O 1.97, O 2.15, O 2.56, O 2.57", "guest_moves_Å": 0.6, "film's_largest_move_Å": 1.4, "lesser_sites_passed": 1}], "film's_bonds_changed_at_the_end": {"broken": {"Al–O": 7, "Zr–O": 5}, "made": {"Al–O": 6, "Zr–O": 7}}, "lasting_change_in_the_film_eV": 1.87}}, "cell 2": {"search": "3 paths that a learned potential proposed, 289 pulls and 18 bands met 200 sites and 39 converged saddles, in 18,227 force calls, of which the last 2,335 gained little or nothing.", "barrier_eV": {"r²SCAN": 6.23, "r²SCAN+rVV10": 6.28, "PBEsol": 5.69, "HSE06": 5.96, "DD-PBE0": 5.99}, "r²SCAN": {"lowest_site": {"film's_bonds_changed": {"broken": {"Al–O": 19, "Zr–O": 29}, "made": {"Al–O": 21, "Zr–O": 28}}, "neighbours_Å": "O 2.00, O 2.03, O 2.04, O 2.44", "guest's_Bader_charge_e": 1.96, "cell's_moment_μB": 0, "film's_strain_energy_eV": 5.89}, "highest_top": {"distance_from_the_lowest_site_Å": 3.3, "film's_bonds_changed_since_then": {"broken": {"Al–O": 16, "Zr–O": 20}, "made": {"Al–O": 16, "Zr–O": 20}}, "neighbours_Å": "O 1.93, O 2.00, O 2.25, O 2.27, O 2.59", "guest's_Bader_charge_e": 1.94, "cell's_moment_μB": 0, "highest_filled_level": {"over_the_film's_valence_edge_eV": -0.3, "share_on_the_guest": 0.23}, "film's_strain_energy_eV": 8.45, "atoms_within_3.6_Å_of_the_guest_xyz": "O 1.92 0.11 -0.12; O 0.22 -1.06 -1.68; O 0.07 2.05 -0.91; O -0.60 -2.14 0.43; O 1.11 0.04 2.34; O -1.74 1.14 1.66; Al -1.32 -2.06 -1.35; Al 2.12 -0.83 -1.96; O -2.35 1.37 -1.29; Al -0.33 2.42 1.97; Zr -3.13 0.25 0.29; O 1.27 2.57 1.33; Zr -0.95 -0.50 2.97; Zr 2.15 2.15 -0.91; O 1.62 0.74 -2.75; Al 2.84 0.52 1.57; O -2.87 -1.53 -0.63"}, "hops": [{"top_eV": 4.87, "neighbours_at_the_top_Å": "O 2.04, O 2.08, O 2.12, O 2.35, Al 2.97", "next_site_eV": 2.4, "neighbours_there_Å": "O 1.94, O 2.01, O 2.31", "guest_moves_Å": 0.8, "film's_largest_move_Å": 3.1, "lesser_sites_passed": 10}, {"top_eV": 5.88, "neighbours_at_the_top_Å": "O 1.94, O 2.03, O 2.28, O 2.63, Zr 2.82", "next_site_eV": 2.96, "neighbours_there_Å": "O 1.94, O 2.10, O 2.12, O 2.44", "guest_moves_Å": 3.0, "film's_largest_move_Å": 2.7, "lesser_sites_passed": 8}, {"top_eV": 6.23, "neighbours_at_the_top_Å": "O 1.93, O 2.00, O 2.25, O 2.27, O 2.59", "next_site_eV": 2.82, "guest_moves_Å": 7.3, "film's_largest_move_Å": 3.5, "lesser_sites_passed": 15}, {"top_eV": 4.94, "neighbours_at_the_top_Å": "O 1.93, O 2.00, O 2.44, O 2.56", "next_site_eV": 1.28, "guest_moves_Å": 1.4, "film's_largest_move_Å": 2.1, "lesser_sites_passed": 2}, {"top_eV": 5.95, "next_site_eV": 3.69, "neighbours_there_Å": "O 2.00, O 2.04, O 2.06, O 2.23, O 2.52", "guest_moves_Å": 2.4, "film's_largest_move_Å": 1.6, "lesser_sites_passed": 5}, {"top_eV": 6.03, "top_is": "the highest point of a pull or a band, as no saddle converged", "neighbours_at_the_top_Å": "O 1.90, O 1.92, O 2.05, O 2.52", "next_site_eV": 2.55, "neighbours_there_Å": "O 1.94, O 2.00, O 2.08, O 2.42", "guest_moves_Å": 1.3, "film's_largest_move_Å": 1.6, "lesser_sites_passed": 1}], "film's_bonds_changed_at_the_end": {"broken": {"Al–O": 22, "Zr–O": 26}, "made": {"Al–O": 20, "Zr–O": 27}}, "lasting_change_in_the_film_eV": 1.59}}}, "doubts": ["Some of these results are doubtful; see the notes after them."], "notes_on_the_results": {"doubts": ["In cell 1 the guest leaves the film damaged, so a lower way probably exists, which may be a collective one.", "In cell 2 the guest leaves the film damaged, so a lower way probably exists, which may be a collective one."]}, "run_times": ["further relaxations at one charge, in r²SCAN at the searches' cutoff, in our DFT code, 2 runs (111 atoms): 62 to 75 s each on one H100.", "a stretch of the search for hops, in r²SCAN at the searches' cutoff, in our DFT code, 5 runs (111 atoms): 345 to 1,331 s each on one H100.", "searches for saddles and their ends with a learned potential, and not DFT, 4 runs (111 atoms): 765 to 969 s each on one shared H100.", "saddles from proposed paths, in r²SCAN at the searches' cutoff, in our DFT code, 2 runs (111 atoms): 80 to 220 s each on one H100.", "bands that could complete a lower chain, in r²SCAN at the searches' cutoff, in our DFT code, 2 runs (111 atoms): 41 to 43 s each on one H100.", "single points in r²SCAN, with the search for lower states, in our DFT code, 8 runs (110 to 111 atoms): 133 to 528 s each on 8 vCPUs (AMD EPYC 9755).", "single points in r²SCAN, then r²SCAN+rVV10, then PBEsol, with the search for lower states, in our DFT code, 5 runs (111 atoms): 108 to 178 s each on 8 vCPUs (AMD EPYC 9755).", "single points in HSE06, then DD-PBE0, with the search for lower states, in our DFT code, 5 runs (111 atoms): 15 to 33 s each on one H100.", "relaxations of the film with the guest taken out, in r²SCAN at the searches' cutoff, in our DFT code, 2 runs (110 atoms): 357 to 651 s each on 4 vCPUs (AMD EPYC 9755)."]}